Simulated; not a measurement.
{"formula": "Ca3AlN3", "space_group": "P2_1/c", "property": "point defect", "of": {"defect": "O on N's site", "site": ["N", "4e", 0.3397, 0.0685, 0.6762]}, "method": {"name": "HSE06 supercell at one k-point, with the atoms held where r²SCAN left them after a search in PBEsol, and corrected for its size", "program": "VASP 6.6.1, with our DFT code for the band gap and the permittivities, and pydefect 0.10.1 for the correction"}, "notes": ["Only the nearest neighbours are listed, so longer bonds may be left out.", "The remaining notes are on the crystal's structure and ground state.", "The gap in r²SCAN is typically 20 to 30% too narrow, by our tests."], "caution": "Some of these results are doubtful; see the notes after them.", "values": {"host_band_gap_eV": 3.64, "stable_charges": null, "transition_levels": [{"charges": "+1/-1", "above_valence_band_eV": null, "below_conduction_band_eV": null}]}, "structure": {"cell": {"a": 6.854, "b": 6.099, "c": 9.761, "beta": 93.83}, "sites": [["Ca", "4e", 0.076, 0.1419, 0.1495], ["Ca", "4e", 0.3529, 0.7175, 0.8047], ["Ca", "4e", 0.3729, 0.2069, 0.9238], ["Al", "4e", 0.1601, 0.5904, 0.0601], ["N", "4e", 0.1033, 0.0389, 0.3823], ["N", "4e", 0.2585, 0.6242, 0.5288], ["N", "4e", 0.3397, 0.0685, 0.6762]], "relaxed_in": "r²SCAN", "starting_structure": "a calculated one from the Materials Project"}, "ground_state": {"method": "r²SCAN", "program": "our DFT code", "energy_above_hull_meV_per_atom": 0, "magnetic_order": "none"}, "notes_on_the_results": {"notes": ["Charges from +1 to −1 were calculated, in a supercell of 112 atoms whose images lie 12.2 Å apart. There, at one mean-value k-point, away from Γ, VASP relaxed 13 defect structures with PBEsol, and then, with r²SCAN, the best at each charge that the defect held. A relaxation stops, often at its first step in the second functional, once it is predicted to gain under 4 meV more in the first or 8 meV in the second, and that gain is counted. One that runs out of steps may have up to 50 meV left. The size correction (after Kumagai and Oba) uses a static permittivity of 15 to 22 by axis. Of three sites it is on the one that is lowest at a charge of +1, by 0.14 and 0.25 eV in PBEsol. Its other charges were started only there, and on another site its levels may differ.", "VASP then ran HSE06 on two of the defect's structures and on the perfect cell, with the atoms held. Those are the states that were stable in r²SCAN or might become so, and the hybrid hasn't tested any other charge. The valence-band top is the perfect cell's highest level, moved by r²SCAN's step from its k-point to the true top, and the gap of 3.6 eV is HSE06's by our DFT code.", "As the Fermi level rises through the gap, the defect's charge seems to go from +1 to −1. (+1/−1) isn't settled: at a charge of 0, the search for a trapped electron found only one that has at most a quarter of its orbital on any one atom, and whose depth this method can't give. Such a carrier can still be a small polaron that one atom shares with its neighbours. By r²SCAN or r²SCAN+rVV10, with the self-interaction taken out, most that we examined had over two thirds of their orbital on seven atoms. Whatever that state's energy, the charges +1 and −1 cross 3.60 eV above the valence-band top and 0.04 eV below the conduction-band bottom, so the donor level is at least that deep. The charge of −1 may not be stable at all, since the state at a charge of 0 may lie lower.", "Counting from the valence-band top, the study from r²SCAN's energies, in the same gap, has (+1/−1) unsettled at 3.57 eV. Not all of that study's levels are settled.", "At a charge of +1, it has 1 Al at 1.86 Å and 4 Ca at 2.30 to 2.64 Å, where N had 1 Al at 1.88 Å and 4 Ca at 2.29 to 2.56 Å. At a charge of −1, it has 1 Al at 1.90 Å and 4 Ca at 2.30 to 2.48 Å, where N had 1 Al at 1.88 Å and 4 Ca at 2.29 to 2.56 Å, and lies 0.7 Å off the site.", "At a charge of −1 the extra electrons spread widely from each of the search's usual starting structures that settled in PBEsol, whose conduction band lies too low. So four distorted starting structures were relaxed again at a k-point where that band lies 0.14 eV higher. The lowest structure that kept those electrons localised was relaxed in r²SCAN at the usual k-point, and kept them there too.", "HSE06 often makes so wide a gap too narrow, by a few tenths of an eV or, in the widest, by over 2 eV, so levels may lie further from one edge or both than is given, and one just inside the true gap may be missed."], "on_the_method": {"known_error": "Twenty donors' levels were 0.13 eV from measured ones on average, but the eight deeper than 0.1 eV were 0.3 off and the worst 1.2."}}, "run_times": {"this_property": ["Our DFT code, r²SCAN single point (28 atoms, 24 k-points): 16 s on 4 vCPUs (AMD EPYC).", "Our DFT code, HSE06 single point with band energies (28 atoms, 18 k-points, bands at 6 k-points): 2.1 min on 16 vCPUs (AMD EPYC).", "Our DFT code, r²SCAN single point with band energies (28 atoms, 48 k-points, bands at 4 k-points): 11 s on 16 vCPUs (AMD EPYC).", "Our DFT code, r²SCAN DFPT Γ-point phonons, permittivity and Born charges with their ground state (28 atoms, 24 k-points, further k-points of its own for the field's response): 81 s on 16 vCPUs (AMD EPYC).", "pydefect, finite-size charge corrections, 23 runs: 2 to 4 s each on 4 vCPUs, summing to 64 s.", "Its runs, timed or not, include those on the perfect crystal, and the semilocal search for the defect's structures."]}}